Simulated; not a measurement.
{"formula": "Rb4AuBr7", "space_group": "C2/m", "property": "Mössbauer parameters", "of": {"nucleus": "197Au"}, "method": {"name": "r²SCAN+rVV10", "program": "dft", "known_error": "Those of linear gold(I) were 11 to 38% too small, and those of square-planar gold(III) up to 1.9 mm/s off, most of all where the measured one is near zero."}, "notes": ["Spin–orbit coupling is left out, which can move the gradients at and beside Au. In our tests it moved some heavy elements' by next to nothing, and Bi's in Bi₂Se₃ by over half."], "caution": "The crystal's structure or ground state is in some doubt; see the notes after the results.", "structure": {"cell": {"a": 16.941, "b": 5.493, "c": 11.055, "beta": 119.06}, "sites": [["Rb", "4i", 0.2802, 0, 0.7019], ["Rb", "4i", 0.4472, 0, 0.2617], ["Au", "2a", 0, 0, 0], ["Br", "2b", 0, 0.5, 0], ["Br", "4i", 0.0702, 0, 0.2523], ["Br", "4i", 0.2387, 0, 0.9892], ["Br", "4i", 0.3472, 0, 0.4527]], "relaxed_in": "r²SCAN+rVV10", "starting_structure": "a calculated one from the Alexandria database"}, "values": {"sites": {"Au": {"isomer_shift_mm_per_s": null, "quadrupole_splitting_mm_per_s": -2.74, "Vzz_1e21_V_per_m2": -25.7, "asymmetry": 0.15, "Vzz_axis": "towards a neighbouring Br"}}}, "ground_state": {"method": "r²SCAN+rVV10", "program": "dft", "energy_above_hull_meV_per_atom": 69, "magnetic_order": "none"}, "notes_on_the_results": {"notes": ["The parameters are for atoms at rest. Velocities are for the γ ray of 77.3 keV. The splitting has the sign of eQVzz, for the ground level's tabulated quadrupole moment Q of +547 mb (Stone, IAEA, INDC(NDS)-0833, 2021).", "At Au the isomer shift comes out as −0.27 mm/s.", "By Löwdin's projections in the DFT code, Au's d orbitals hold 9.56 electrons, and dxy + dx²−y² − (dxz + dyz)/2 − dz² is +0.23, with z along the axis of Vzz. These counts move charge from anions to cations, so they compare only between sites with like neighbours, and to about 0.03 electron. A positive imbalance makes Vzz more positive, but uneven p orbitals, which aren't counted, often outweigh it.", "The isomer shift is against a source in Pt, from the density at the nucleus by a straight line that is fitted to the measured shifts of 12 sites. It misses those by nearly a fifth of their range, so the shift isn't given as a value.", "The remaining notes are on the crystal's structure and ground state.", "The ground state's bands, in r²SCAN+rVV10, touch or overlap only slightly, and that functional can close a real gap."]}, "run_times": {"this_property": ["r²SCAN+rVV10 single point with electric field gradients (12 atoms, 450 k-points): 84 s on 4 vCPUs (Intel Xeon).", "r²SCAN+rVV10 single point with electric field gradients on a coarser k-mesh as a check (12 atoms, 200 k-points): 84 s on 4 vCPUs (Intel Xeon).", "r²SCAN+rVV10 single point (12 atoms, 108 k-points): 15 s on 16 vCPUs (Intel Xeon).", "Together these used 15 vCPU-minutes."]}}